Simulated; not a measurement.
{"kind": "a ferroelectric domain wall's energy and its barrier to moving", "material": "GaP", "phase": "wurtzite (P6₃mc), whose non-polar parent has flat hexagonal layers. That phase is assumed, and needn't be the stable one, nor switch in practice", "condition": "on its own relaxed lattice", "wall": "180° wall on (11-20), the armchair inversion boundary", "method": "Plane-wave PAW DFT at 0 K, with no applied field and no zero-point energy, in our DFT code, whose builds are named with the runs below. The main method is r²SCAN+rVV10, on whose forces the structures were relaxed. The periodic cell has 60 sites and two walls, and is 29 Å long. Its first two vectors are the single domain's, and its third was free. The two domains were joined at a plane and relaxed, from 3 starts. The learned potential PET-MAD then relaxed 15 shaken or shifted copies of one wall, and found no other low form that passed our tests. The step is a climbing elastic band of 7 images, on which one wall moves by 1.92 Å to its next like place, everywhere at once. PET-MAD relaxed 4 starting paths, and DFT 2 of them, with steps that the potential proposed. All that was done again in r²SCAN and PBEsol, each from its own relaxed crystal. The values in LDA and HSE06 are single points on the main method's structures, stretched to each one's own lattice, which tend to agree better than separate relaxations would. Our DFT code's energies are on a 3×3×1 k-mesh through Γ, where the relaxations had it shifted, at a cutoff of 360 eV (300 in HSE06). Its search for lower electronic states was on for each of those points, which were closed shells, without spin. A real wall moves far more easily, by small nuclei and with the help of heat.", "numerical_checks": "In a few early wurtzites and PbTiO₃, VASP's wall energies and barriers on the same structures lay within 3% of these. In 19 walls a search three times as wide changed no energy by over 0.1%, and lowered no barrier by over 3.4 mJ/m² (7%). In short cells of 17 wurtzites and PbTiO₃ the RPA's wall energies lay 3 to 14% over r²SCAN's, and its barriers within 9%. In AgI, CuI and CuBr its energies were 25 to 290% higher, and its barriers up to 41%. In nine fluorites its energies lay within 3%, but for the Pbca wall's, which were about 10 mJ/m² (35 to 71%) lower, and its barriers were up to 54% higher. In longer cells GaN's values moved by under 1%, and the energy and barrier of PbTiO₃'s 90° wall by 1.5 and 11%.", "series": ["Domain walls in GaP, on its own relaxed lattice, changing the wall", "The 180° wall on (11-20), the armchair inversion boundary, in bulk GaP that is strained across its polar axis, changing the biaxial strain", "The 180° wall on (11-20), the armchair inversion boundary, in crystals of the wurtzite family on their own lattices, changing the crystal"], "lab_check": "No measured barrier or binding energy was found, nor any directly measured wall energy, so those are unchecked. The main method met five of six marks on walls' structure and gap, which were set beforehand. At GaN's (10-10) wall one domain's Ga layers lie 7.5 pm along c from the other's N layers, against a measured 8 ± 1 (7% less), and the wall expands by 4.7 pm, against 0 ± 4, which is the miss (1.7% of the planes' spacing; Labat et al., doi:10.1021/acsnano.5b03857). That plane is lower than (11-20), as is seen. The gap there is unchanged within 0.4%, where luminescence suggests a fall of 0.55% (arXiv:1607.04036). That met its mark only barely, so small changes of a gap shouldn't be trusted. In GaN with 31% Sc, the steps between facing columns are 2% larger for the metals, and 15% smaller for N, than those imaged in a film that its authors modelled at that share (arXiv:2312.08645).", "wall_energy_mJ_per_m2": {"r²SCAN+rVV10": 314.6, "r²SCAN": 293.7, "PBEsol": 279.1, "LDA": 302.8, "HSE06": 280.8}, "barrier_to_one_step_mJ_per_m2": {"r²SCAN+rVV10": 297.6, "r²SCAN": 297.7, "PBEsol": 283.5, "LDA": 297.0, "HSE06": 296.8}, "agreement": "The methods agree on the sign of the wall's energy, and span 11% of the largest value. The methods agree on the sign of the barrier, and span 5% of the largest value.", "frame": "The wall lies in the xy plane, with the domain A above it and B below, and a step moves it upwards, so that B grows. From the non-polar parent, A's cations are shifted against its anions towards +x, and B's towards −x, and at a 90° wall both towards +z as well. A row is a line of atoms along x.", "in_r²SCAN+rVV10": {"single_domain": {"lattice_Å": {"a": 3.831, "c": 6.322}, "change_of_polarisation_as_the_wall_passes_by_Berry_phases_µC_per_cm2": 189.3}, "expansion_across_the_wall_pm": 9, "offset_of_A's_cation_lattice_from_B's_along_x_and_y_pm": [96, 0], "rows_across_the_wall": {"columns": "element, height above the wall (Å), shift along x (Å) from the middle of its three anions in the basal plane and the two along c", "rows": ["Ga -6.7 -0.798", "Ga -6.7 -0.798", "Ga -4.8 -0.801", "Ga -4.8 -0.801", "Ga -2.9 -0.808", "Ga -2.9 -0.808", "Ga -1.0 -0.674", "Ga -1.0 -0.674", "Ga 1.0 0.674", "Ga 1.0 0.674", "Ga 2.9 0.808", "Ga 2.9 0.808", "Ga 4.8 0.801", "Ga 4.8 0.801", "Ga 6.7 0.798", "Ga 6.7 0.798"]}, "bonds_and_charges": {"about": "An ion's neighbours are the counter-ions within 1.27 times the mean of its three shortest bonds.", "in_a_domain": {"Ga": {"ions_by_number_of_neighbours": {"4": 2}, "shortest_mean_longest_bond_Å": [2.351, 2.354, 2.363], "least_and_most_Bader_charge": [0.93, 0.93]}, "P": {"least_and_most_Bader_charge": [-0.93, -0.93]}}, "within_2.9_Å_of_the_wall": {"Ga": {"ions_by_number_of_neighbours": {"4": 8}, "shortest_mean_longest_bond_Å": [2.325, 2.349, 2.371], "least_and_most_Bader_charge": [0.93, 0.93]}, "P": {"least_and_most_Bader_charge": [-0.94, -0.92]}}, "the_same_at_the_top_of_the_step": {"Ga": {"ions_by_number_of_neighbours": {"3": 1, "4": 5}, "shortest_mean_longest_bond_Å": [2.306, 2.341, 2.399], "least_and_most_Bader_charge": [0.92, 0.95]}, "P": {"least_and_most_Bader_charge": [-1.03, -0.91]}}}, "step": {"wall's_area_in_the_cell_Å2": 42.0, "images'_energies_meV": [0, 127, 560, 776, 496, 776, 553, 104, 0], "share_of_the_step's_dipole_by_formal_charges": [0.0, 0.05, 0.17, 0.29, 0.5, 0.71, 0.83, 0.96, 1.0], "furthest_move": "Ga, by 0.97 Å", "order": "The cell's 2 moving rows go one after another.", "field_that_would_tilt_every_image_below_the_start_to_first_order_MV_per_cm": 35.0}}, "in_r²SCAN": {"lattice_Å": {"a": 3.843, "c": 6.338}, "change_of_polarisation_as_the_wall_passes_by_Berry_phases_µC_per_cm2": 188.0}, "in_PBEsol": {"lattice_Å": {"a": 3.833, "c": 6.319}, "change_of_polarisation_as_the_wall_passes_by_Berry_phases_µC_per_cm2": 189.0}, "band_edges": {"about": "On the k-mesh, with the potentials lined up in the middles of the domains.", "r²SCAN+rVV10": {"gap_of_a_single_domain_eV": 1.742, "gap_of_the_cell_with_walls_eV": 1.74, "shifts_of_its_valence_and_conduction_edges_eV": [-0.03, -0.03]}, "HSE06": {"gap_of_a_single_domain_eV": 2.134, "gap_of_the_cell_with_walls_eV": 2.141, "shifts_of_its_valence_and_conduction_edges_eV": [-0.03, -0.02]}}, "structure_in_r²SCAN+rVV10": {"about": "The atoms within 5.5 Å of the plane where the domains were joined, in Å.", "cell": [[6.322, 0.0, 0.0], [0.0, 6.636, 0.0], [0.0, 3.315, 28.912]], "atoms": ["Ga -0.571 2.108 -4.831", "Ga 2.590 4.309 -4.831", "P 0.229 4.318 -4.827", "P 3.390 2.098 -4.827", "Ga -0.575 5.434 -2.916", "Ga 2.586 0.983 -2.916", "P 0.237 0.997 -2.923", "P 3.398 5.419 -2.923", "Ga -0.571 2.137 -1.046", "Ga 2.590 4.278 -1.046", "P 0.225 4.322 -1.020", "P 3.386 2.094 -1.019", "Ga 0.397 5.455 1.056", "Ga 3.558 0.960 1.056", "P -0.400 1.004 1.029", "P 2.761 5.412 1.029", "Ga 0.401 2.115 2.925", "Ga 3.562 4.300 2.925", "P -0.411 4.314 2.932", "P 2.750 2.101 2.933", "Ga 0.396 5.424 4.842", "Ga 3.558 0.991 4.842", "P -0.403 0.999 4.835", "P 2.758 5.416 4.836"]}, "run_times": ["r²SCAN+rVV10 relaxation of the unit cell in our DFT code, with starts or steps proposed by the learned potential PET-MAD, and its Berry phases (4 atoms): 29 s on 8 vCPUs (AMD EPYC).", "r²SCAN+rVV10 relaxations and elastic bands of a clean wall in our DFT code, with starts or steps proposed by the learned potential PET-MAD (60 atoms): 1,026 s on 16 vCPUs (Intel Xeon).", "r²SCAN+rVV10 single points in our DFT code, with a search for lower electronic states (60 atoms): 73 s on 16 vCPUs (Intel Xeon).", "LDA relaxation of the unit cell in our DFT code, with starts or steps proposed by the learned potential PET-MAD, and its Berry phases (4 atoms): 89 s on 8 vCPUs (Intel Xeon).", "LDA single points in our DFT code, with a search for lower electronic states (60 atoms): 18 s on 16 vCPUs (AMD EPYC).", "HSE06 relaxation of the unit cell in our DFT code, with starts or steps proposed by the learned potential PET-MAD (4 atoms): 53 s on 8 vCPUs (Intel Xeon).", "HSE06 single points in our DFT code, with a search for lower electronic states (60 atoms): 19 s on one H100.", "r²SCAN relaxation of the unit cell in our DFT code, with starts or steps proposed by the learned potential PET-MAD, and its Berry phases (4 atoms): 24 s on 8 vCPUs (AMD EPYC).", "r²SCAN relaxations and elastic bands of a clean wall in our DFT code, with starts or steps proposed by the learned potential PET-MAD (60 atoms): 655 s on 16 vCPUs (Intel Xeon).", "r²SCAN single points in our DFT code, with a search for lower electronic states (60 atoms): 54 s on 16 vCPUs (Intel Xeon).", "PBEsol relaxation of the unit cell in our DFT code, with starts or steps proposed by the learned potential PET-MAD, and its Berry phases (4 atoms): 27 s on 8 vCPUs (AMD EPYC).", "PBEsol relaxations and elastic bands of a clean wall in our DFT code, with starts or steps proposed by the learned potential PET-MAD (60 atoms): 527 s on 16 vCPUs (AMD EPYC).", "PBEsol single points in our DFT code, with a search for lower electronic states (60 atoms): 58 s on 16 vCPUs (Intel Xeon)."]}